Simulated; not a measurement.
{"material": "amorphous BeO on SiGe", "family": "amorphous insulators on silicon, germanium and other cubic channels", "design": {"channel": "SiGe", "host": "Be", "guest": null, "share": 0.4, "nitrogen": 0}, "what": "one periodic stack of amorphous BeO and SiGe(001), with two interfaces", "formula": "Be88Ge44O104Si44", "method": "A stack is periodic, with two abrupt interfaces on SiGe(001), and has no native oxide, interlayer, hydrogen or fixed charge. The insulator has just enough extra anions to take the electrons of the faces' cut bonds. The channel is an unstrained, ordered cell of eight atoms, and not a random alloy. The insulator was melted and quenched between the faces by the learned potential PET-MAD, with every mass set to 25 u, under restraints that keep the channel whole, its back bonds free of anions, the anions apart and the film unpolarised. Then r²SCAN relaxed it for up to about eight steps at one k-point, with the channel's inner planes held, and lined up the two sides by the potentials at their atoms. The insulator's edges are medians over 6 cells of the glass alone, which PET-MAD quenched and r²SCAN relaxed. They are from PBE0 with 1/ε∞ of exact exchange, in one snapshot of PET-MAD's zero-point and 300 K vibrations. The channel's edges are HSE06's at r²SCAN's lattice, with the valence edge raised as spin–orbit coupling raises r²SCAN's. The code is our DFT code, but for the channel's lattice and spin–orbit shift and the glass's ε∞, which are VASP's.", "check_against_measurements": {"summary": "This method failed its check, against internal photoemission from one group on 12 channels and photoemission from seven groups on silicon. Between channels, a change in the insulator's conduction edge over the channel's valence edge was 0.68 eV off (root mean square), where 0.5 was allowed and predicting no change gives 0.70. A change of insulator was 0.69 eV off for electrons, against 0.64, and 0.87 for holes, against 0.92. Without silica, both were about twice as far off as predicting no change. Against internal photoemission, the conduction edges of insulators other than silica lay 0.5 eV too low on silicon, on average, and 0.5 eV too high on germanium. Barriers for holes were 0.7 eV too high on average, and Al₂O₃'s and HfO₂'s on silicon 0.9 to 2.3 eV too high. Nine of the alloy channels weren't compared, SiGe among them. The channel's gap, which the barrier for electrons subtracts, is unchecked, as are the density, the permittivity and the bonds.", "properties": {}}, "caveats": ["The potential feels no long-range field, and it sets where the ions near the interface end up, and so the interface's dipole. Melting eight pairs again in r²SCAN moved their mean barriers by up to 0.7 eV, and the standard errors leave that out.", "A stack has a gap if r²SCAN gives it over 0.3 eV at its one k-point. The others are averaged in, and the mean is unsound if they are the majority.", "By our own rule, a cell is partly crystallised if its cations' strongest Bragg peak is over half a perfect crystal's. Glassy ones have 0.15 to 0.4 of it, and some lie between.", "The hybrid's gaps of these glasses can miss those of real films by about 2 eV either way. Silica's is 9.9 eV against a measured 8.9 (Afanas'ev and Stesmans, 2000)."], "this_stack": {"electron_barrier_ev": 3.083, "hole_barrier_ev": 4.371, "r2scan_gap_at_one_k_point_ev": 1.078}, "mean_of_all_stacks": {"electron_barrier_ev": 3.646, "hole_barrier_ev": 3.808, "percent_with_a_gap": 80.0}, "partly_crystallised": false, "strongest_bragg_peak_of_the_cations": 0.129, "mean_atom_of_the_channel_faces": {"bonds_to_insulator_anions": 2.062, "bonds_to_insulator_cations": 0.062, "bonds_along_the_face": 0.0, "share_with_under_four_bonds": 0.0}, "largest_force_left_ev_angstrom": 0.104, "quench_ps": 15.0, "structure_from_learned_potential": {"lattice_angstrom": [[11.106, 0.0, 0.0], [0.0, 11.106, 0.0], [0.0, 0.0, 29.976]], "sites_fractional": [["Si", 0.0273, 0.0311, 0.4664], ["Ge", 0.2175, 0.2578, 0.4615], ["Si", 0.0257, 0.5192, 0.4611], ["Ge", 0.2449, 0.7433, 0.4565], ["Si", 0.498, 0.035, 0.4643], ["Ge", 0.7284, 0.2346, 0.4625], ["Si", 0.529, 0.5326, 0.4748], ["Ge", 0.7328, 0.7428, 0.4592], ["Si", 0.1126, 0.3835, 0.411], ["Ge", 0.368, 0.1412, 0.4174], ["Si", 0.1183, 0.8844, 0.4172], ["Ge", 0.3925, 0.6207, 0.4188], ["Si", 0.6156, 0.3856, 0.4221], ["Ge", 0.8788, 0.1243, 0.4188], ["Si", 0.605, 0.8826, 0.4192], ["Ge", 0.8807, 0.6273, 0.4176], ["Si", 0.9977, 0.2475, 0.3695], ["Ge", 0.2479, 0.0049, 0.3714], ["Si", 0.0028, 0.7532, 0.371], ["Ge", 0.2536, 0.5032, 0.3707], ["Si", 0.5032, 0.2566, 0.3723], ["Ge", 0.7447, 0.9986, 0.3728], ["Si", 0.5025, 0.7509, 0.3706], ["Ge", 0.7469, 0.5008, 0.3729], ["Si", 0.1223, 0.125, 0.3242], ["Ge", 0.3778, 0.375, 0.3242], ["Si", 0.1223, 0.625, 0.3242], ["Ge", 0.3778, 0.875, 0.3242], ["Si", 0.6223, 0.125, 0.3242], ["Ge", 0.8778, 0.375, 0.3242], ["Si", 0.6223, 0.625, 0.3242], ["Ge", 0.8778, 0.875, 0.3242], ["Si", 0.0027, 0.0, 0.2779], ["Ge", 0.2472, 0.25, 0.2779], ["Si", 0.0027, 0.5, 0.2779], ["Ge", 0.2472, 0.75, 0.2779], ["Si", 0.5027, 0.0, 0.2779], ["Ge", 0.7472, 0.25, 0.2779], ["Si", 0.5027, 0.5, 0.2779], ["Ge", 0.7472, 0.75, 0.2779], ["Si", 0.1223, 0.375, 0.2316], ["Ge", 0.3778, 0.125, 0.2316], ["Si", 0.1223, 0.875, 0.2316], ["Ge", 0.3778, 0.625, 0.2316], ["Si", 0.6223, 0.375, 0.2316], ["Ge", 0.8778, 0.125, 0.2316], ["Si", 0.6223, 0.875, 0.2316], ["Ge", 0.8778, 0.625, 0.2316], ["Si", 0.0027, 0.25, 0.1852], ["Ge", 0.2472, 0.0, 0.1852], ["Si", 0.0027, 0.75, 0.1852], ["Ge", 0.2472, 0.5, 0.1852], ["Si", 0.5027, 0.25, 0.1852], ["Ge", 0.7472, 0.0, 0.1852], ["Si", 0.5027, 0.75, 0.1852], ["Ge", 0.7472, 0.5, 0.1852], ["Si", 0.1223, 0.125, 0.1389], ["Ge", 0.3778, 0.375, 0.1389], ["Si", 0.1223, 0.625, 0.1389], ["Ge", 0.3778, 0.875, 0.1389], ["Si", 0.6223, 0.125, 0.1389], ["Ge", 0.8778, 0.375, 0.1389], ["Si", 0.6223, 0.625, 0.1389], ["Ge", 0.8778, 0.875, 0.1389], ["Si", 0.0145, 0.9933, 0.0924], ["Ge", 0.2503, 0.2438, 0.0897], ["Si", 0.0074, 0.5004, 0.0901], ["Ge", 0.2417, 0.7529, 0.0917], ["Si", 0.508, 0.0009, 0.0915], ["Ge", 0.748, 0.2474, 0.0958], ["Si", 0.5041, 0.5034, 0.096], ["Ge", 0.756, 0.742, 0.0902], ["Si", 0.1265, 0.3706, 0.0429], ["Ge", 0.3931, 0.1277, 0.0417], ["Si", 0.1182, 0.866, 0.039], ["Ge", 0.3832, 0.6291, 0.0516], ["Si", 0.6267, 0.3801, 0.0535], ["Ge", 0.8931, 0.1335, 0.0545], ["Si", 0.6322, 0.8759, 0.0466], ["Ge", 0.8995, 0.6345, 0.0391], ["Si", 0.9806, 0.262, 0.0001], ["Ge", 0.2811, 0.9784, 0.9952], ["Si", 0.9701, 0.7866, 0.975], ["Ge", 0.2861, 0.4812, 0.0045], ["Si", 0.503, 0.2842, 0.0023], ["Ge", 0.7864, 0.9981, 0.0071], ["Si", 0.4937, 0.7615, 0.006], ["Ge", 0.7726, 0.4728, 0.005], ["O", 0.7842, 0.0864, 0.9568], ["O", 0.4388, 0.6116, 0.7612], ["O", 0.4942, 0.8786, 0.8944], ["O", 0.9242, 0.0844, 0.6755], ["Be", 0.6239, 0.7969, 0.8833], ["Be", 0.272, 0.2629, 0.7743], ["Be", 0.4866, 0.9201, 0.5488], ["O", 0.3227, 0.141, 0.7911], ["O", 0.2498, 0.9747, 0.8504], ["O", 0.4903, 0.985, 0.8106], ["Be", 0.7176, 0.4894, 0.7782], ["O", 0.6585, 0.7377, 0.6736], ["O", 0.0012, 0.1069, 0.8117], ["Be", 0.2516, 0.4192, 0.8229], ["Be", 0.2422, 0.2929, 0.5595], ["Be", 0.0162, 0.4803, 0.8964], ["Be", 0.2471, 0.0269, 0.8016], ["O", 0.7969, 0.8195, 0.5066], ["Be", 0.6664, 0.124, 0.8496], ["Be", 0.8171, 0.9719, 0.8774], ["Be", 0.7902, 0.4195, 0.6406], ["Be", 0.6063, 0.6226, 0.8529], ["Be", 0.846, 0.1185, 0.7907], ["Be", 0.4077, 0.6384, 0.6291], ["O", 0.7897, 0.0702, 0.8398], ["Be", 0.8891, 0.2407, 0.599], ["Be", 0.05, 0.7084, 0.8848], ["O", 0.3239, 0.1903, 0.5775], ["Be", 0.6949, 0.8322, 0.6383], ["Be", 0.4386, 0.1178, 0.8206], ["Be", 0.6442, 0.3666, 0.9255], ["O", 0.3944, 0.3713, 0.984], ["Be", 0.8161, 0.7189, 0.904], ["O", 0.7458, 0.5475, 0.6329], ["O", 0.5316, 0.171, 0.6405], ["Be", 0.9307, 0.11, 0.8586], ["Be", 0.0374, 0.9815, 0.7913], ["O", 0.852, 0.7264, 0.9524], ["Be", 0.9397, 0.5557, 0.7426], ["Be", 0.9621, 0.7826, 0.697], ["O", 0.5713, 0.819, 0.5399], ["O", 0.0822, 0.8454, 0.6953], ["Be", 0.7396, 0.784, 0.7102], ["O", 0.0779, 0.4806, 0.7405], ["Be", 0.0644, 0.2474, 0.9125], ["O", 0.3065, 0.5015, 0.7122], ["Be", 0.7287, 0.1489, 0.5488], ["Be", 0.0957, 0.3329, 0.7497], ["Be", 0.0173, 0.6598, 0.5729], ["O", 0.9481, 0.6441, 0.7015], ["O", 0.8921, 0.9643, 0.5983], ["O", 0.1099, 0.0048, 0.6301], ["Be", 0.6426, 0.6127, 0.9418], ["Be", 0.1042, 0.4453, 0.5403], ["O", 0.3945, 0.6991, 0.6736], ["O", 0.682, 0.6686, 0.8966], ["O", 0.9122, 0.36, 0.6242], ["Be", 0.487, 0.9645, 0.7588], ["Be", 0.0588, 0.3677, 0.629], ["Be", 0.7032, 0.8751, 0.5413], ["Be", 0.8094, 0.6557, 0.6125], ["O", 0.1727, 0.1867, 0.8833], ["Be", 0.9695, 0.9934, 0.6391], ["O", 0.357, 0.7673, 0.8273], ["Be", 0.9606, 0.0376, 0.5625], ["O", 0.6121, 0.3997, 0.7772], ["O", 0.7578, 0.1785, 0.6012], ["Be", 0.6796, 0.7201, 0.7969], ["O", 0.2235, 0.5546, 0.8046], ["O", 0.7319, 0.764, 0.5929], ["O", 0.1457, 0.3739, 0.5847], ["O", 0.6025, 0.2535, 0.9647], ["O", 0.2964, 0.4052, 0.8757], ["Be", 0.1959, 0.6703, 0.9298], ["O", 0.6919, 0.3369, 0.6636], ["O", 0.7136, 0.8984, 0.8954], ["Be", 0.3728, 0.8688, 0.9261], ["O", 0.5444, 0.5236, 0.6843], ["O", 0.9391, 0.0099, 0.8952], ["O", 0.3327, 0.5518, 0.6007], ["Be", 0.5858, 0.3946, 0.689], ["O", 0.29, 0.9937, 0.9349], ["O", 0.2328, 0.3402, 0.5115], ["O", 0.1102, 0.5038, 0.6523], ["O", 0.7071, 0.0132, 0.5505], ["Be", 0.3328, 0.5216, 0.766], ["O", 0.0178, 0.7512, 0.5357], ["Be", 0.3643, 0.3873, 0.6909], ["O", 0.8314, 0.4645, 0.7504], ["O", 0.9986, 0.4493, 0.5065], ["Be", 0.8628, 0.3282, 0.7528], ["O", 0.5584, 0.6856, 0.9687], ["Be", 0.6983, 0.1804, 0.9337], ["O", 0.9498, 0.8707, 0.7953], ["Be", 0.0948, 0.548, 0.7847], ["O", 0.7393, 0.7903, 0.7612], ["O", 0.6068, 0.1104, 0.8973], ["Be", 0.4779, 0.8634, 0.8356], ["Be", 0.1976, 0.4695, 0.9127], ["O", 0.3964, 0.8542, 0.9811], ["Be", 0.4359, 0.5966, 0.708], ["O", 0.5735, 0.2011, 0.8236], ["O", 0.3889, 0.1673, 0.8731], ["Be", 0.4842, 0.3687, 0.7637], ["O", 0.1589, 0.9708, 0.7679], ["O", 0.7663, 0.2493, 0.5186], ["Be", 0.9894, 0.7532, 0.8182], ["O", 0.127, 0.1308, 0.48], ["Be", 0.384, 0.6873, 0.8699], ["O", 0.1297, 0.5804, 0.5618], ["O", 0.7205, 0.5905, 0.8155], ["Be", 0.8603, 0.3383, 0.8807], ["O", 0.9286, 0.9321, 0.9802], ["Be", 0.1794, 0.8588, 0.7359], ["Be", 0.2204, 0.7034, 0.8064], ["O", 0.0791, 0.761, 0.9386], ["O", 0.4691, 0.503, 0.5218], ["O", 0.4504, 0.9877, 0.5918], ["Be", 0.853, 0.0007, 0.7058], ["Be", 0.1638, 0.9215, 0.6654], ["O", 0.3264, 0.138, 0.67], ["Be", 0.6282, 0.606, 0.6543], ["Be", 0.1699, 0.4985, 0.7004], ["O", 0.9759, 0.2719, 0.7322], ["Be", 0.8739, 0.5832, 0.8372], ["O", 0.6863, 0.486, 0.9535], ["Be", 0.5458, 0.0324, 0.6251], ["Be", 0.8311, 0.8927, 0.7714], ["Be", 0.4703, 0.1758, 0.6925], ["O", 0.4536, 0.8383, 0.7437], ["Be", 0.3725, 0.2172, 0.6276], ["O", 0.1307, 0.6218, 0.472], ["O", 0.473, 0.5821, 0.8695], ["O", 0.2603, 0.767, 0.5135], ["O", 0.8984, 0.4716, 0.8695], ["Be", 0.9282, 0.0546, 0.9437], ["O", 0.0152, 0.1737, 0.9574], ["O", 0.0976, 0.2385, 0.6546], ["O", 0.2369, 0.7452, 0.7578], ["Be", 0.231, 0.2451, 0.6775], ["O", 0.6645, 0.9674, 0.6358], ["O", 0.947, 0.6544, 0.6152], ["Be", 0.5962, 0.9744, 0.9015], ["Be", 0.3835, 0.8129, 0.7001], ["Be", 0.4415, 0.5511, 0.5684], ["O", 0.2151, 0.2837, 0.7271], ["O", 0.3206, 0.3369, 0.6477], ["O", 0.4771, 0.0581, 0.7206], ["O", 0.088, 0.3839, 0.9224], ["O", 0.9637, 0.245, 0.8715], ["Be", 0.9991, 0.5951, 0.657], ["O", 0.4317, 0.0118, 0.5132], ["O", 0.4797, 0.315, 0.7132], ["Be", 0.5168, 0.2246, 0.8791], ["Be", 0.9296, 0.8434, 0.5215], ["Be", 0.1998, 0.5098, 0.6026], ["Be", 0.2666, 0.0693, 0.8884], ["O", 0.6424, 0.6236, 0.4828], ["Be", 0.9932, 0.1986, 0.69], ["Be", 0.0765, 0.2212, 0.8359], ["O", 0.7899, 0.248, 0.7848], ["O", 0.7503, 0.2898, 0.9042], ["O", 0.5903, 0.766, 0.8323], ["Be", 0.6602, 0.2796, 0.7951], ["O", 0.5306, 0.36, 0.8932], ["O", 0.2959, 0.7556, 0.9041], ["O", 0.1477, 0.319, 0.8058], ["Be", 0.2885, 0.2617, 0.8779], ["Be", 0.1462, 0.6888, 0.5247], ["O", 0.8475, 0.8636, 0.6915], ["O", 0.1132, 0.5826, 0.8927], ["O", 0.9967, 0.163, 0.5803], ["O", 0.124, 0.7643, 0.841], ["O", 0.8196, 0.0229, 0.7539], ["Be", 0.3538, 0.03, 0.6984], ["Be", 0.3848, 0.74, 0.7707], ["Be", 0.0925, 0.1387, 0.6174], ["O", 0.8767, 0.3582, 0.9867], ["O", 0.3623, 0.3837, 0.7879], ["Be", 0.2397, 0.8384, 0.8579], ["Be", 0.6612, 0.2275, 0.6355], ["Be", 0.6045, 0.7257, 0.5752], ["O", 0.5291, 0.6341, 0.6], ["O", 0.6092, 0.1256, 0.4715], ["O", 0.9117, 0.7104, 0.8656], ["Be", 0.3864, 0.0778, 0.5601], ["O", 0.9745, 0.9796, 0.5144], ["Be", 0.4373, 0.4511, 0.8805], ["O", 0.2543, 0.5517, 0.9524], ["O", 0.9744, 0.6147, 0.7952], ["O", 0.2873, 0.9128, 0.6906], ["Be", 0.7598, 0.018, 0.6008]]}, "structure_after_r2scan": {"lattice_angstrom": [[11.106, 0.0, 0.0], [0.0, 11.106, 0.0], [0.0, 0.0, 29.976]], "sites_fractional": [["Si", 0.0239, 0.0253, 0.4663], ["Ge", 0.2094, 0.2544, 0.4608], ["Si", 0.0195, 0.5152, 0.4593], ["Ge", 0.2396, 0.7385, 0.4575], ["Si", 0.4948, 0.0342, 0.4616], ["Ge", 0.7245, 0.234, 0.463], ["Si", 0.5213, 0.5277, 0.4698], ["Ge", 0.7236, 0.7364, 0.4564], ["Si", 0.1089, 0.3805, 0.4099], ["Ge", 0.3636, 0.1425, 0.4167], ["Si", 0.117, 0.8802, 0.418], ["Ge", 0.3867, 0.623, 0.4174], ["Si", 0.6148, 0.3816, 0.4212], ["Ge", 0.8758, 0.1235, 0.4201], ["Si", 0.6013, 0.8801, 0.4179], ["Ge", 0.876, 0.6259, 0.4168], ["Si", 0.9944, 0.2443, 0.3691], ["Ge", 0.2451, 0.0023, 0.3711], ["Si", 0.0011, 0.7517, 0.3707], ["Ge", 0.251, 0.5009, 0.3701], ["Si", 0.5016, 0.2552, 0.3714], ["Ge", 0.7443, 0.9973, 0.3726], ["Si", 0.4993, 0.7497, 0.3692], ["Ge", 0.7447, 0.4977, 0.3717], ["Si", 0.1223, 0.125, 0.3242], ["Ge", 0.3778, 0.375, 0.3242], ["Si", 0.1223, 0.625, 0.3242], ["Ge", 0.3778, 0.875, 0.3242], ["Si", 0.6223, 0.125, 0.3242], ["Ge", 0.8778, 0.375, 0.3242], ["Si", 0.6223, 0.625, 0.3242], ["Ge", 0.8778, 0.875, 0.3242], ["Si", 0.0027, 0.0, 0.2779], ["Ge", 0.2472, 0.25, 0.2779], ["Si", 0.0027, 0.5, 0.2779], ["Ge", 0.2472, 0.75, 0.2779], ["Si", 0.5027, 0.0, 0.2779], ["Ge", 0.7472, 0.25, 0.2779], ["Si", 0.5027, 0.5, 0.2779], ["Ge", 0.7472, 0.75, 0.2779], ["Si", 0.1223, 0.375, 0.2316], ["Ge", 0.3778, 0.125, 0.2316], ["Si", 0.1223, 0.875, 0.2316], ["Ge", 0.3778, 0.625, 0.2316], ["Si", 0.6223, 0.375, 0.2316], ["Ge", 0.8778, 0.125, 0.2316], ["Si", 0.6223, 0.875, 0.2316], ["Ge", 0.8778, 0.625, 0.2316], ["Si", 0.0027, 0.25, 0.1852], ["Ge", 0.2472, 0.0, 0.1852], ["Si", 0.0027, 0.75, 0.1852], ["Ge", 0.2472, 0.5, 0.1852], ["Si", 0.5027, 0.25, 0.1852], ["Ge", 0.7472, 0.0, 0.1852], ["Si", 0.5027, 0.75, 0.1852], ["Ge", 0.7472, 0.5, 0.1852], ["Si", 0.1223, 0.125, 0.1389], ["Ge", 0.3778, 0.375, 0.1389], ["Si", 0.1223, 0.625, 0.1389], ["Ge", 0.3778, 0.875, 0.1389], ["Si", 0.6223, 0.125, 0.1389], ["Ge", 0.8778, 0.375, 0.1389], ["Si", 0.6223, 0.625, 0.1389], ["Ge", 0.8778, 0.875, 0.1389], ["Si", 0.0165, 0.9905, 0.0924], ["Ge", 0.2506, 0.241, 0.0896], ["Si", 0.0069, 0.4986, 0.089], ["Ge", 0.2425, 0.7521, 0.092], ["Si", 0.5065, 0.9997, 0.0916], ["Ge", 0.7487, 0.2461, 0.0961], ["Si", 0.504, 0.5019, 0.096], ["Ge", 0.7557, 0.74, 0.0903], ["Si", 0.1215, 0.362, 0.0419], ["Ge", 0.3889, 0.1199, 0.0403], ["Si", 0.1143, 0.8564, 0.0383], ["Ge", 0.3784, 0.6226, 0.0511], ["Si", 0.6227, 0.374, 0.0537], ["Ge", 0.8879, 0.1248, 0.0544], ["Si", 0.6254, 0.8685, 0.0468], ["Ge", 0.8898, 0.6249, 0.0371], ["Si", 0.9726, 0.2509, 0.9992], ["Ge", 0.2761, 0.965, 0.9953], ["Si", 0.9544, 0.7667, 0.976], ["Ge", 0.2806, 0.473, 0.0043], ["Si", 0.4986, 0.2779, 0.0037], ["Ge", 0.7792, 0.9868, 0.0086], ["Si", 0.4904, 0.7511, 0.0052], ["Ge", 0.7645, 0.4593, 0.0028], ["O", 0.7749, 0.0715, 0.9572], ["O", 0.4234, 0.5944, 0.7603], ["O", 0.4805, 0.8617, 0.892], ["O", 0.9063, 0.0715, 0.6754], ["Be", 0.6083, 0.7799, 0.8806], ["Be", 0.2615, 0.246, 0.7741], ["Be", 0.4686, 0.908, 0.5443], ["O", 0.3126, 0.1258, 0.791], ["O", 0.235, 0.9578, 0.8498], ["O", 0.4713, 0.9651, 0.8074], ["Be", 0.7026, 0.4709, 0.7765], ["O", 0.6498, 0.7242, 0.6749], ["O", 0.994, 0.0874, 0.8124], ["Be", 0.2374, 0.4022, 0.8226], ["Be", 0.2299, 0.2833, 0.5594], ["Be", 0.002, 0.4613, 0.8953], ["Be", 0.2387, 0.0094, 0.8008], ["O", 0.7895, 0.8164, 0.5034], ["Be", 0.677, 0.1465, 0.8612], ["Be", 0.8047, 0.959, 0.8782], ["Be", 0.776, 0.3982, 0.6437], ["Be", 0.5898, 0.6045, 0.8513], ["Be", 0.8297, 0.1029, 0.7931], ["Be", 0.3965, 0.6204, 0.6231], ["O", 0.7815, 0.0632, 0.8433], ["Be", 0.8742, 0.2257, 0.5994], ["Be", 0.0335, 0.6905, 0.8851], ["O", 0.3141, 0.1812, 0.5754], ["Be", 0.6724, 0.808, 0.6341], ["Be", 0.4305, 0.0988, 0.8202], ["Be", 0.6297, 0.3491, 0.924], ["O", 0.3925, 0.3661, 0.9841], ["Be", 0.7993, 0.7088, 0.9018], ["O", 0.7349, 0.5278, 0.6373], ["O", 0.5171, 0.1529, 0.6394], ["Be", 0.9237, 0.0904, 0.8594], ["Be", 0.0289, 0.9635, 0.7913], ["O", 0.8353, 0.7152, 0.9499], ["Be", 0.9253, 0.5391, 0.7407], ["Be", 0.9509, 0.7663, 0.6968], ["O", 0.566, 0.8199, 0.5338], ["O", 0.0728, 0.8259, 0.6948], ["Be", 0.7302, 0.7763, 0.7102], ["O", 0.065, 0.4649, 0.7391], ["Be", 0.0527, 0.2303, 0.9122], ["O", 0.2914, 0.4852, 0.712], ["Be", 0.7171, 0.147, 0.5484], ["Be", 0.0853, 0.3181, 0.7483], ["Be", 0.0026, 0.6405, 0.5697], ["O", 0.9338, 0.6278, 0.6995], ["O", 0.8761, 0.9481, 0.5972], ["O", 0.0903, 0.9871, 0.6302], ["Be", 0.6363, 0.5981, 0.9404], ["Be", 0.0971, 0.4286, 0.5367], ["O", 0.3864, 0.6736, 0.6699], ["O", 0.6667, 0.6528, 0.8941], ["O", 0.8979, 0.3419, 0.6264], ["Be", 0.4695, 0.944, 0.7557], ["Be", 0.045, 0.3522, 0.6285], ["Be", 0.6889, 0.8841, 0.5297], ["Be", 0.7923, 0.6315, 0.611], ["O", 0.1605, 0.1696, 0.8828], ["Be", 0.9494, 0.9769, 0.6392], ["O", 0.3402, 0.749, 0.8263], ["Be", 0.9466, 0.0225, 0.5619], ["O", 0.5988, 0.3789, 0.7771], ["O", 0.7428, 0.1653, 0.6013], ["Be", 0.664, 0.7027, 0.7952], ["O", 0.2083, 0.5364, 0.8045], ["O", 0.7138, 0.7346, 0.5921], ["O", 0.1284, 0.3586, 0.584], ["O", 0.5981, 0.2461, 0.9654], ["O", 0.2815, 0.3871, 0.8751], ["Be", 0.1824, 0.6556, 0.9299], ["O", 0.6759, 0.3157, 0.6654], ["O", 0.7006, 0.8804, 0.892], ["Be", 0.3612, 0.8538, 0.9255], ["O", 0.5402, 0.5063, 0.6885], ["O", 0.9299, 0.99, 0.896], ["O", 0.3205, 0.5261, 0.5974], ["Be", 0.5673, 0.3733, 0.6894], ["O", 0.2792, 0.9777, 0.9344], ["O", 0.2164, 0.3362, 0.5121], ["O", 0.0962, 0.4896, 0.6513], ["O", 0.7015, 0.0117, 0.5464], ["Be", 0.318, 0.5053, 0.7656], ["O", 0.0058, 0.7355, 0.5336], ["Be", 0.3301, 0.3558, 0.6965], ["O", 0.8173, 0.4473, 0.7488], ["O", 0.9887, 0.4431, 0.5041], ["Be", 0.8513, 0.3118, 0.7527], ["O", 0.5562, 0.6723, 0.9689], ["Be", 0.681, 0.1591, 0.9367], ["O", 0.94, 0.8535, 0.7941], ["Be", 0.0808, 0.5316, 0.7836], ["O", 0.727, 0.7764, 0.7611], ["O", 0.5909, 0.0936, 0.9013], ["Be", 0.4614, 0.8449, 0.8331], ["Be", 0.1829, 0.4537, 0.9125], ["O", 0.3915, 0.8409, 0.9797], ["Be", 0.4217, 0.5746, 0.7064], ["O", 0.5664, 0.1845, 0.8273], ["O", 0.3751, 0.1481, 0.8729], ["Be", 0.4707, 0.3503, 0.7636], ["O", 0.1503, 0.952, 0.7669], ["O", 0.7546, 0.2509, 0.5199], ["Be", 0.9756, 0.7354, 0.8176], ["O", 0.1241, 0.1242, 0.4802], ["Be", 0.3684, 0.6706, 0.8692], ["O", 0.1193, 0.5662, 0.5602], ["O", 0.7049, 0.5726, 0.8136], ["Be", 0.8475, 0.3179, 0.8769], ["O", 0.9159, 0.9151, 0.9813], ["Be", 0.1596, 0.8358, 0.737], ["Be", 0.206, 0.6855, 0.8067], ["O", 0.0633, 0.7405, 0.9386], ["O", 0.4518, 0.4924, 0.5145], ["O", 0.4342, 0.9753, 0.5876], ["Be", 0.8417, 0.9892, 0.7077], ["Be", 0.1515, 0.9009, 0.663], ["O", 0.3102, 0.1181, 0.6675], ["Be", 0.6338, 0.5868, 0.6655], ["Be", 0.156, 0.4891, 0.699], ["O", 0.9653, 0.2563, 0.7318], ["Be", 0.8595, 0.5654, 0.8359], ["O", 0.6811, 0.4692, 0.9496], ["Be", 0.5285, 0.0149, 0.622], ["Be", 0.8195, 0.8774, 0.7717], ["Be", 0.455, 0.157, 0.6912], ["O", 0.4328, 0.8185, 0.7405], ["Be", 0.3574, 0.2029, 0.6263], ["O", 0.1273, 0.6139, 0.471], ["O", 0.4567, 0.5644, 0.8686], ["O", 0.2531, 0.756, 0.5153], ["O", 0.8845, 0.4514, 0.8676], ["Be", 0.9198, 0.0358, 0.9445], ["O", 0.0056, 0.1582, 0.9573], ["O", 0.0827, 0.2209, 0.6542], ["O", 0.2174, 0.723, 0.7573], ["Be", 0.2153, 0.2236, 0.6753], ["O", 0.6459, 0.9449, 0.6306], ["O", 0.9306, 0.6315, 0.6118], ["Be", 0.583, 0.9581, 0.8987], ["Be", 0.3728, 0.7906, 0.6945], ["Be", 0.4176, 0.5453, 0.56], ["O", 0.2099, 0.2706, 0.7253], ["O", 0.3041, 0.3186, 0.6485], ["O", 0.4624, 0.0362, 0.7172], ["O", 0.0746, 0.3669, 0.9221], ["O", 0.9532, 0.2273, 0.8712], ["Be", 0.9828, 0.5776, 0.6545], ["O", 0.4221, 0.0071, 0.5093], ["O", 0.4616, 0.2947, 0.7136], ["Be", 0.5009, 0.2058, 0.8792], ["Be", 0.9221, 0.832, 0.5193], ["Be", 0.1863, 0.4936, 0.6009], ["Be", 0.254, 0.0511, 0.8883], ["O", 0.6346, 0.6178, 0.4814], ["Be", 0.9773, 0.1848, 0.6889], ["Be", 0.0667, 0.2028, 0.8351], ["O", 0.78, 0.2346, 0.7865], ["O", 0.7296, 0.2613, 0.8957], ["O", 0.5727, 0.7469, 0.83], ["Be", 0.6472, 0.2605, 0.796], ["O", 0.513, 0.3421, 0.894], ["O", 0.282, 0.7405, 0.9037], ["O", 0.1353, 0.3012, 0.8044], ["Be", 0.276, 0.2439, 0.8777], ["Be", 0.1376, 0.6761, 0.5241], ["O", 0.8406, 0.8528, 0.6935], ["O", 0.0974, 0.5642, 0.8916], ["O", 0.9804, 0.1478, 0.5803], ["O", 0.1092, 0.7465, 0.8411], ["O", 0.8057, 0.0091, 0.7558], ["Be", 0.3426, 0.006, 0.6925], ["Be", 0.3666, 0.7211, 0.7681], ["Be", 0.0755, 0.1205, 0.6172], ["O", 0.8675, 0.3442, 0.9837], ["O", 0.349, 0.3673, 0.7877], ["Be", 0.2238, 0.8221, 0.858], ["Be", 0.6464, 0.209, 0.6359], ["Be", 0.5924, 0.7161, 0.5671], ["O", 0.4964, 0.6379, 0.5869], ["O", 0.6057, 0.1229, 0.4711], ["O", 0.8962, 0.6921, 0.864], ["Be", 0.3751, 0.0695, 0.5565], ["O", 0.9708, 0.9684, 0.5139], ["Be", 0.4213, 0.4341, 0.8805], ["O", 0.2424, 0.5367, 0.9511], ["O", 0.96, 0.5977, 0.7937], ["O", 0.2813, 0.8894, 0.6814], ["Be", 0.7441, 0.0005, 0.5978]]}, "definitions": "The barrier for holes is the channel's valence edge less the insulator's, and that for electrons is the insulator's conduction edge less the channel's. By our own rule, the glass's valence edge passes over one filled level for every 20 anions, which in oxides usually puts it 0.2 to 0.7 eV under the highest, and with nitrogen can put it further. Its conduction edge passes over up to as many empty levels that are spread over fewer than ten atoms.", "run_times": ["r²SCAN and HSE06 on the channel's crystal in our DFT code (8 atoms): 40 s on 16 vCPUs (AMD EPYC).", "melt, quench and vibrations of the glass with PET-MAD, 6 runs (152 atoms): 3,662 to 5,825 s each on 4 vCPUs (AMD EPYC).", "r²SCAN relaxation of the glass in our DFT code, 6 runs (152 atoms): 61 to 230 s each on 16 vCPUs (AMD EPYC, Intel Xeon).", "levels of the glass in our DFT code, once with HSE06 and twice with dielectric-dependent PBE0, 6 runs (152 atoms): 126 to 235 s each on 16 vCPUs (AMD EPYC, Intel Xeon).", "melt and quench of the insulator on the channel with PET-MAD, 10 runs (280 atoms): 759 to 4,358 s each on 16 vCPUs (AMD EPYC, Intel Xeon).", "r²SCAN relaxation of the stack in our DFT code, 10 runs (280 atoms): 106 to 469 s each on 16 vCPUs (AMD EPYC, Intel Xeon)."]}